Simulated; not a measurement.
{"material": "amorphous SiO₂/largely crystalline HfO₂ with an oxide layer of 75% Ag and 25% Mo", "family": "dipole layers between amorphous silica and largely crystalline hafnia", "design": {"dopant": "Mo", "codopant": "Ag", "share": 75}, "added_cations_1e14_per_cm2": {"Ag": 5.44, "Mo": 1.81}, "method": "Learned potentials made this structure. NEP89 quenched the two films, and PET-MAD relaxed them, and then, with every mass set to 25 u, melted the middle of the stack at 5000 K, held it at 3200 K for 4.5 ps, cooled it to 1400 K in 9 ps and then to 100 K, and relaxed it. r²SCAN at 500 eV (PAW, Γ point, dipole correction) then relaxed it for up to 12 steps, towards 0.12 eV/Å. Atoms tagged 0 stayed where the potentials put them, and those tagged 2 moved as one body. The undoped stacks' and crystalline oxides' values were calculated beforehand in the DFT code, with the same PAW files. A threshold shift is the vacuum step of a blank, which is the same stack with a layer of HfO₂, less this stack's.", "check_against_measurements": "This method missed its check: for six elements, differences between mean shifts were 0.32 V off, where 0.25 was allowed and predicting no change gives 0.44. That supports a large change's direction, and not its size. The other quantities are unchecked. No measured shift was compared for Ag. No measured shift was compared for Mo.", "limits": "There is no silicon channel, gate metal or fixed charge, and the layer was put at the interface by hand. The potentials have no explicit long-range electrostatics. PET-MAD's energies favour large dipoles more than r²SCAN's do, so it probably exaggerates differences between layers. The slab's free faces can set its gap. The melt's height is fixed by an assumed volume for each oxide, which the added thickness mostly repeats.", "note": "This is one small glass. Its step scatters from glass to glass by 0.6 to 1.2 V, depending on the layer, so only the mean of many is a prediction. A state's shares are as the DFT code divides it among the atoms, and another division would give other shares.", "zero_of_the_shifts": "The blank only adds HfO₂ to HfO₂, which should shift nothing, yet its vacuum step lies 0.26 ± 0.05 V from that of the stack with no layer, for an unknown cause. So the zero of these shifts is unsure by about that much, and those from the blank were mostly more negative than the measured ones.", "threshold_shift_of_all_cells_V": {"mean": -0.892, "standard_error": 0.084, "cells": 124, "mean_from_the_stack_with_no_layer": -0.617}, "r2SCAN": {"vacuum_step_hafnia_less_silica_eV": -1.153, "slab_gap_eV": 1.778, "highest_filled_state_shares": {"O": 0.47, "Si": 0.03, "Hf": 0.0, "Ag": 0.49, "Mo": 0.01}, "lowest_empty_state_shares": {"O": 0.38, "Si": 0.0, "Hf": 0.07, "Ag": 0.02, "Mo": 0.53}, "threshold_shift_V": 0.187, "largest_force_left_eV_per_angstrom": 1.127, "dopants": {"Ag": {"effective_coordination_number": 3.36, "oxygen_bond_angstrom": 2.312, "share_of_its_oxygens_on_Si": 0.33, "share_of_its_oxygens_on_Hf": 0.56}, "Mo": {"effective_coordination_number": 4.0, "oxygen_bond_angstrom": 1.798, "share_of_its_oxygens_on_Si": 0.0, "share_of_its_oxygens_on_Hf": 0.67}}, "Si_O_Si_bridges": 45, "oxygens_on_one_Si": 6, "O_O_bonds": 0}, "HSE06_on_that_structure": {"vacuum_step_hafnia_less_silica_eV": -1.294, "slab_gap_eV": 2.826}, "structure_from_the_learned_potentials": {"cell_angstrom": [10.5, 10.5, 29.0], "elements": "O Si Si Si O O O Si O O O O O O O Si O O Si Si O O Si O O Si O O Si O Si O Si O Si O O O Si O O O O O Si Si O O O Si O O O O Si O O Si O O O O O Si O Si O Si Si Si O O O O Hf O O O Hf Hf O Hf O Hf Hf O O Hf O O O O Hf O O O O Hf Hf O O O Hf O O Hf O O O O Hf O Hf Hf O O Hf Hf Hf O O O O O O O O O Hf O O Hf Hf Hf Hf O O O O Hf O O O O O O O Ag Ag O Ag O Ag O Ag Mo O O Ag O Mo", "tags": "00010101100101010011101101110001011110000001000010010101011110101100010112121211111222221212111212222222112122211212121121221211112122121122211111111111111111111", "positions_angstrom": [[7.743, 0.365, 5.634], [9.655, 6.299, 8.252], [7.18, 1.645, 6.509], [8.632, 6.852, 11.2], [1.966, 5.513, 5.836], [2.981, 3.992, 9.862], [10.245, 7.582, 7.467], [2.354, 9.209, 10.393], [0.334, 2.27, 10.969], [6.762, 8.245, 5.439], [7.498, 1.3, 8.087], [1.704, 0.089, 10.966], [8.402, 5.485, 7.602], [5.007, 9.876, 13.247], [0.429, 5.288, 8.174], [8.64, 1.339, 13.794], [3.124, 0.401, 6.86], [3.268, 7.054, 7.598], [2.006, 7.109, 12.37], [3.738, 5.131, 10.736], [7.191, 6.141, 10.998], [9.973, 4.476, 5.882], [6.073, 5.972, 12.146], [5.346, 7.396, 12.24], [5.882, 6.712, 7.426], [10.276, 5.432, 13.467], [8.6, 8.436, 11.496], [7.162, 10.155, 10.207], [1.796, 0.036, 7.73], [5.55, 1.588, 6.309], [4.544, 6.226, 8.184], [1.511, 7.948, 11.045], [3.195, 3.532, 8.276], [9.401, 6.63, 9.8], [0.657, 2.663, 12.509], [10.266, 1.746, 13.556], [0.274, 4.215, 12.541], [1.057, 1.199, 8.624], [6.973, 10.341, 8.636], [4.412, 6.795, 5.3], [4.245, 4.676, 7.802], [9.366, 8.758, 5.448], [4.045, 2.17, 8.385], [5.042, 4.726, 11.673], [7.913, 9.271, 6.028], [8.308, 4.665, 6.204], [7.144, 5.593, 5.401], [2.264, 9.379, 8.775], [2.206, 2.539, 12.961], [2.872, 6.86, 6.02], [5.365, 10.351, 8.278], [4.412, 6.289, 9.788], [7.734, 9.245, 7.677], [3.876, 9.127, 10.93], [6.051, 6.814, 5.815], [9.703, 0.01, 10.215], [7.751, 3.126, 6.178], [8.475, 10.002, 11.164], [9.673, 7.523, 15.678], [3.03, 8.071, 13.159], [0.998, 6.543, 13.501], [1.903, 3.441, 7.264], [9.191, 6.191, 12.559], [0.908, 4.65, 6.741], [2.705, 5.754, 11.797], [4.384, 8.661, 12.432], [0.64, 10.018, 6.759], [0.274, 8.526, 6.268], [4.538, 0.976, 7.427], [0.547, 0.912, 10.16], [1.712, 7.989, 5.63], [8.33, 0.339, 12.517], [5.011, 4.086, 15.261], [2.179, 5.906, 21.879], [9.835, 2.502, 19.471], [10.152, 2.411, 21.672], [8.485, 0.502, 15.2], [2.18, 9.406, 21.882], [5.026, 2.268, 19.631], [5.085, 5.892, 19.53], [6.543, 9.978, 17.628], [10.005, 6.03, 19.602], [8.991, 0.662, 19.176], [3.645, 9.405, 23.279], [6.31, 0.662, 22.177], [7.425, 2.413, 21.88], [4.897, 5.911, 21.695], [6.31, 7.66, 22.178], [0.853, 4.226, 20.079], [4.94, 0.659, 23.652], [1.818, 7.46, 16.42], [7.756, 4.162, 23.696], [10.222, 9.329, 19.422], [3.193, 2.856, 19.127], [5.403, 5.927, 17.572], [7.422, 9.412, 21.882], [1.244, 9.655, 17.98], [3.645, 2.405, 23.279], [8.902, 2.41, 23.26], [10.194, 7.66, 23.627], [7.754, 0.663, 23.695], [10.151, 5.909, 21.672], [3.644, 5.905, 23.277], [4.897, 9.411, 21.696], [0.828, 7.643, 20.042], [2.152, 0.887, 18.488], [2.497, 7.655, 23.696], [5.552, 2.448, 17.6], [2.497, 4.155, 23.695], [4.941, 7.657, 23.653], [1.066, 0.655, 22.16], [6.637, 5.62, 13.594], [3.676, 7.079, 17.025], [1.065, 4.155, 22.158], [2.995, 1.406, 16.664], [2.497, 0.655, 23.7], [1.991, 4.273, 18.337], [8.902, 5.909, 23.26], [6.114, 5.689, 15.497], [3.911, 0.434, 19.324], [10.196, 4.157, 23.628], [4.149, 8.569, 18.084], [10.193, 0.66, 23.628], [4.941, 4.159, 23.654], [5.985, 7.645, 20.0], [4.898, 2.412, 21.696], [6.284, 0.744, 20.075], [8.938, 7.669, 19.272], [5.41, 9.522, 19.301], [3.186, 5.882, 18.832], [2.18, 2.404, 21.882], [9.311, 4.377, 16.763], [1.065, 7.656, 22.158], [8.901, 9.41, 23.26], [8.231, 0.532, 17.181], [7.424, 5.911, 21.881], [8.914, 4.293, 19.166], [0.301, 5.407, 17.754], [7.755, 7.66, 23.694], [6.31, 4.161, 22.178], [10.15, 9.41, 21.672], [2.909, 4.017, 16.54], [0.895, 0.68, 20.068], [7.786, 2.658, 13.816], [0.793, 2.498, 18.073], [5.881, 4.124, 20.003], [0.746, 9.636, 14.933], [1.547, 1.239, 15.007], [3.648, 0.992, 12.943], [5.0, 1.55, 15.042], [2.597, 4.414, 14.291], [4.864, 7.237, 15.432], [5.701, 9.629, 15.39], [9.999, 4.803, 14.927], [7.536, 7.677, 17.47], [4.387, 2.61, 16.255], [8.764, 2.501, 17.26], [9.452, 9.444, 17.36], [5.879, 2.854, 12.901], [7.788, 5.514, 16.546], [0.38, 8.589, 16.235]]}, "structure_after_r2SCAN": {"cell_angstrom": [10.5, 10.5, 29.0], "elements": "O Si Si Si O O O Si O O O O O O O Si O O Si Si O O Si O O Si O O Si O Si O Si O Si O O O Si O O O O O Si Si O O O Si O O O O Si O O Si O O O O O Si O Si O Si Si Si O O O O Hf O O O Hf Hf O Hf O Hf Hf O O Hf O O O O Hf O O O O Hf Hf O O O Hf O O Hf O O O O Hf O Hf Hf O O Hf Hf Hf O O O O O O O O O Hf O O Hf Hf Hf Hf O O O O Hf O O O O O O O Ag Ag O Ag O Ag O Ag Mo O O Ag O Mo", "tags": "00010101100101010011101101110001011110000001000010010101011110101100010112121211111222221212111212222222112122211212121121221211112122121122211111111111111111111", "positions_angstrom": [[7.743, 0.365, 5.634], [9.655, 6.299, 8.252], [7.18, 1.645, 6.509], [8.603, 6.86, 11.166], [1.966, 5.513, 5.836], [2.979, 4.006, 9.855], [10.245, 7.582, 7.467], [2.35, 9.273, 10.386], [0.249, 2.316, 10.889], [6.762, 8.245, 5.439], [7.498, 1.3, 8.087], [1.687, 0.144, 10.954], [8.402, 5.485, 7.602], [5.011, 10.039, 13.105], [0.429, 5.288, 8.174], [8.591, 1.582, 13.51], [3.124, 0.401, 6.86], [3.268, 7.054, 7.598], [2.041, 7.191, 12.331], [3.704, 5.176, 10.709], [7.187, 6.105, 10.95], [9.973, 4.476, 5.882], [6.058, 6.053, 12.1], [5.442, 7.535, 12.125], [5.882, 6.712, 7.426], [10.324, 5.544, 13.353], [8.535, 8.44, 11.411], [7.154, 10.217, 10.213], [1.796, 0.036, 7.73], [5.55, 1.588, 6.309], [4.544, 6.226, 8.184], [1.504, 8.027, 11.036], [3.195, 3.532, 8.276], [9.42, 6.611, 9.804], [0.62, 2.803, 12.388], [10.213, 1.99, 13.502], [0.265, 4.369, 12.359], [1.057, 1.199, 8.624], [6.973, 10.341, 8.636], [4.412, 6.795, 5.3], [4.245, 4.676, 7.802], [9.366, 8.758, 5.448], [4.045, 2.17, 8.385], [4.99, 4.832, 11.675], [7.913, 9.271, 6.028], [8.308, 4.665, 6.204], [7.144, 5.593, 5.401], [2.264, 9.379, 8.775], [2.167, 2.657, 12.81], [2.872, 6.86, 6.02], [5.365, 10.351, 8.278], [4.398, 6.325, 9.776], [7.734, 9.245, 7.677], [3.876, 9.189, 10.873], [6.051, 6.814, 5.815], [9.695, 0.011, 10.179], [7.751, 3.126, 6.178], [8.478, 10.008, 11.14], [10.027, 8.344, 15.378], [3.122, 8.096, 13.098], [1.012, 6.669, 13.445], [1.903, 3.441, 7.264], [9.149, 6.3, 12.574], [0.908, 4.65, 6.741], [2.658, 5.807, 11.741], [4.433, 8.762, 12.36], [0.64, 10.018, 6.759], [0.274, 8.526, 6.268], [4.538, 0.976, 7.427], [0.519, 0.936, 10.145], [1.712, 7.989, 5.63], [8.452, 0.241, 12.566], [5.664, 4.574, 15.843], [2.568, 6.546, 21.623], [10.242, 3.046, 19.244], [10.541, 3.05, 21.416], [8.206, 1.115, 15.061], [2.569, 10.046, 21.626], [5.443, 2.867, 19.357], [5.383, 6.506, 19.306], [6.957, 10.324, 17.641], [10.499, 6.693, 19.335], [9.295, 1.254, 19.05], [4.035, 10.045, 23.023], [6.699, 1.302, 21.922], [7.814, 3.053, 21.624], [5.286, 6.551, 21.439], [6.699, 8.3, 21.922], [1.348, 4.842, 19.788], [5.33, 1.299, 23.396], [2.151, 8.193, 16.167], [8.145, 4.802, 23.44], [10.547, 9.986, 19.168], [3.71, 3.497, 18.599], [5.827, 6.862, 17.431], [7.812, 10.052, 21.627], [1.584, 10.258, 17.789], [4.035, 3.044, 23.024], [9.291, 3.05, 23.004], [10.584, 8.3, 23.371], [8.143, 1.303, 23.439], [10.54, 6.549, 21.416], [4.034, 6.545, 23.021], [5.286, 10.05, 21.44], [1.25, 8.297, 19.808], [2.577, 1.452, 18.265], [2.886, 8.294, 23.44], [5.994, 2.46, 17.383], [2.887, 4.795, 23.439], [5.33, 8.296, 23.397], [1.455, 1.295, 21.904], [6.582, 5.736, 13.57], [4.002, 7.893, 16.826], [1.455, 4.795, 21.902], [3.339, 1.814, 16.42], [2.886, 1.295, 23.444], [2.362, 4.866, 17.947], [9.291, 6.549, 23.004], [6.417, 6.3, 15.435], [4.203, 1.124, 19.358], [10.585, 4.797, 23.372], [4.329, 9.433, 17.879], [10.582, 1.3, 23.372], [5.33, 4.799, 23.398], [6.274, 8.254, 19.797], [5.287, 3.052, 21.441], [6.663, 1.34, 19.843], [9.407, 8.291, 18.904], [5.669, 10.122, 19.179], [3.524, 6.502, 18.447], [2.569, 3.044, 21.626], [9.573, 4.965, 16.721], [1.454, 8.296, 21.902], [9.29, 10.05, 23.004], [8.345, 1.159, 17.098], [7.814, 6.55, 21.625], [9.378, 4.924, 18.967], [0.689, 6.028, 17.456], [8.145, 8.3, 23.438], [6.699, 4.801, 21.922], [10.54, 10.05, 21.416], [3.233, 4.437, 16.159], [1.228, 1.387, 19.807], [7.798, 2.794, 12.916], [1.177, 3.071, 17.784], [6.252, 4.756, 19.709], [1.215, 10.448, 14.727], [1.15, 2.216, 15.405], [3.532, 1.056, 12.923], [5.249, 2.24, 14.698], [2.732, 4.415, 14.052], [5.148, 7.834, 15.206], [6.448, 10.045, 14.869], [10.134, 4.92, 14.825], [7.95, 8.382, 16.987], [4.761, 3.036, 16.121], [9.049, 3.079, 17.206], [9.82, 10.298, 17.06], [5.749, 2.762, 12.42], [8.199, 6.24, 16.318], [0.752, 9.372, 15.981]]}, "run_times": ["melt and quench of 2 cells with the learned potential PET-MAD, 64 runs (161 atoms): 1,907 to 6,423 s each on 4 vCPUs (AMD EPYC, Intel Xeon).", "r²SCAN relaxation, 124 runs (161 atoms): 119 to 1,151 s each on 16 vCPUs (AMD EPYC, Intel Xeon).", "HSE06 single point, 4 runs (161 atoms): 482 to 932 s each on 16 vCPUs (AMD EPYC, Intel Xeon)."]}